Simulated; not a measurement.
{"formula": "YGa", "space_group": "Cmcm", "property": "relaxed structure and ground state", "method": {"name": "revPBE+D3", "program": "dft", "in_general": "The crystal is relaxed with density functional theory in a plane-wave PAW code, using revPBE+D3, with spin. That is revPBE, a GGA functional, with the D3(BJ) correction for dispersion forces. DFT starts from a learned potential's guess (PET-MAD or PET-OMat) where that lies near the starting structure, and from the starting structure too where the guess goes far. A few collinear magnetic orders are tried wherever a moment survives, and the relaxation keeps the starting symmetry unless such an order lowers it. All this is at 0 K, for perfectly ordered crystals, without zero-point energy, spin–orbit coupling or a Hubbard U."}, "structure": {"cell": {"a": 4.274, "b": 10.771, "c": 4.016}, "sites": [["Y", "4c", 0, 0.1409, 0.25], ["Ga", "4c", 0, 0.4235, 0.25]], "relaxed_in": "revPBE+D3", "starting_structure": "a measured one from the Crystallography Open Database", "before_relaxation": {"space_group": "Cmcm", "cell": {"a": 4.302, "b": 10.86, "c": 4.073}, "sites": [["Y", "4c", 0, 0.138, 0.25], ["Ga", "4c", 0, 0.417, 0.25]]}}, "values": {"volume_Å3_per_atom": 23.11, "density_g_per_cm3": 5.7, "formation_energy_eV_per_atom": -0.712, "band_gap_eV": 0.0, "magnetic_order": "none"}, "measured": ["Measured at an unlisted temperature: a = 4.302 Å, b = 10.860 Å and c = 4.073 Å (Schob and Parthé, Acta Crystallographica 19, 214, 1965; COD 2310244). The relaxed volume is 2.8% smaller. In the measured cell, the relaxed fractional coordinates put every atom within 0.08 Å of its measured place."], "notes_on_the_results": {"notes": ["Relaxed YGa: space group Cmcm, 4 atoms in the primitive cell, 23.11 Å³ per atom, 5.70 g/cm³", "Neighbours: Y has 7 Ga (4 at 3.01, 1 at 3.04 and 2 at 3.17 Å) and 6 Y (2 at 3.64 and 4 at 3.76 Å). Ga has 2 Ga at 2.60 Å (101° apart) and 7 Y (4 at 3.01, 1 at 3.04 and 2 at 3.17 Å).", "Formation energy: −0.712 eV per atom, from hcp Y (space group P6_3/mmc) and α-Ga (space group Cmce).", "Magnetism: no moments. No lower state came from starting with parallel or opposed spins. The first, coarse run had moments, which died in the relaxation.", "Band gap (revPBE+D3): none, so it is a metal. The density of states at the Fermi level, averaged over about 0.1 eV, is 0.91 per eV per atom."]}, "run_times": {"this_calculation": ["revPBE+D3 single point, 15 runs: from 4 s (4 atoms, 120 k-points, spin-polarised) to 28 s (8 atoms, 256 k-points, spin-polarised, light settings) on 4 vCPUs, summing to 3.1 min.", "revPBE+D3 single point, 2 runs (8 atoms, 192 k-points, spin-polarised, light settings): 5 to 6 s each on 16 vCPUs (AMD EPYC).", "revPBE+D3 relaxation, 2 runs (4 atoms, 400 k-points, spin-polarised, 6 steps): 20 to 30 s each on 4 vCPUs.", "revPBE+D3 relaxation (4 atoms, 2,304 k-points, 5 steps): 9 s on 16 vCPUs (AMD EPYC).", "revPBE+D3 single point with band energies (4 atoms, 480 k-points, bands at 382 k-points): 15 s on 4 vCPUs (Intel Xeon).", "s-dftd3, D3 dispersion energies at several volumes (4 atoms): 1 s on 4 vCPUs (Intel Xeon).", "Together these used 22 vCPU-minutes."]}}